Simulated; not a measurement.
{"formula": "KCeON", "space_group": "R3m", "property": "spin–orbit splittings at the band edges", "method": {"name": "r²SCAN with spin–orbit coupling", "program": "dft", "known_error": "In our tests on 11 semiconductors with no atom heavier than tellurium, r²SCAN's split-off energies were typically 5% under the measured ones (in Carrier and Wei, arXiv:cond-mat/0403409), while its gaps are usually too narrow, and its spin splittings have had only one test against measurement (Sakano et al., arXiv:1205.3005)."}, "notes": ["The bands, and so the gap, were made self-consistent with spin–orbit coupling, with no atom moved.", "Coordinates of k are in the reciprocal axes of the conventional cell.", "The remaining notes are on the crystal's structure and ground state.", "The gap in r²SCAN is typically 20 to 30% too narrow, by our tests."], "caution": "Some of these results are doubtful; see the notes after them.", "structure": {"cell": {"a": 3.583, "c": 19.225}, "sites": [["K", "3a", 0, 0, 0], ["Ce", "3a", 0, 0, 0.171], ["O", "3a", 0, 0, 0.775], ["N", "3a", 0, 0, 0.5582]], "relaxed_in": "r²SCAN", "starting_structure": "a calculated one from the Alexandria database"}, "values": {"r²SCAN_gap_without_the_coupling_eV": 1.78, "r²SCAN_gap_with_the_coupling_eV": 1.68, "valence_top_at": "near k = (0.05, 0.47, 0.94)", "conduction_bottom_at": "near k = (0.03, 0.01, 0.54)", "valence_spin_splitting_meV": 44, "valence_spin_splitting_coefficient_α_eV_Å": 0.28, "conduction_spin_splitting_meV": 3, "conduction_spin_splitting_coefficient_α_eV_Å": "under 0.05"}, "ground_state": {"method": "r²SCAN", "program": "dft", "energy_above_hull_meV_per_atom": 33, "magnetic_order": "none"}, "notes_on_the_results": {"notes": ["r²SCAN's gap with the coupling, 1.68 eV, is well under HSE06's with spin–orbit coupling, 3.09, which can make the spin splittings many times too large.", "Without the coupling, neither edge is a threefold level that lies clear of the other bands, so no split-off energy is given.", "Spins at the valence edge: the band's two branches lie 44 meV apart. The edge lies 0.084 Å⁻¹ from the zone-boundary point k = (0, 0.5, 1), where time reversal makes them meet, and 9.8 meV higher than the band there. Near that point they part by 2αk, with a linear coefficient α of 0.28 eV Å along [1 0 0] and next to nothing across it. The spins keep mostly to one axis, roughly along [1 3 −1]. Their component along it makes up 99% of their squared length, with each direction of k weighted by its splitting squared. The points that are equivalent to it, or nearly, have other axes, and over them all the share is 58%. Rashba's pattern makes up 57% of the spins' squared length, with the same weights.", "Spins at the conduction edge: the band's two branches lie 2.8 meV apart. The edge lies 0.187 Å⁻¹ from Γ, where time reversal makes them meet, and under 1 meV lower than the band there. Near Γ they have no splitting that is linear in k, or one with a coefficient under 0.05 eV Å. The fit gives about 0.017, which is too small to be resolved here."]}, "run_times": {"this_property": ["r²SCAN+SOC single point with band energies (4 atoms, 196 k-points, with a search for the band edges over many further k-points): 45 s on 4 vCPUs (AMD EPYC)."]}}